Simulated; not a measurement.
{"defect": "a vacancy of N", "place": "1.6 Å into the GaN from interface 2, GaN(1-100) under Si₃N₄", "stack": "Si₃N₄ on GaN(1-100)", "series": ["the N vacancy in a stack of Si₃N₄ on GaN(1-100), by its depth at interface 2, GaN(1-100) under Si₃N₄"], "model": "The clean cell has 298 atoms and is 12.7 × 10.4 Å in the plane. It repeats 13 Å of GaN and 11 Å of amorphous Si₃N₄, with no vacuum. In the plane the GaN has r²SCAN's lattice constant (a = 3.184 Å). The film is one small, fully bonded network of about 2.8 g/cm³, which stands in for the glass. 10% of its atoms are H, which its band edges and permittivity leave out. Each face has seven Ga–N and seven N–Si bonds to the film. In r²SCAN the highest filled level, which lies mostly on N in the film, is 0.8 eV over the channel's valence edge. One H bridges Ga and Si. The cell is one of 48 networks that were annealed by switching bonds under a model of springs, with 18 H atoms on chosen sorts of site. The learned potential PET-MAD relaxed the lowest, and r²SCAN chose among eight for a low energy, a clean gap, a small field in the channel and a usual density. The cell was aged until 47 anneals and pushes with PET-MAD proposed nothing that r²SCAN put 0.01 eV lower. r²SCAN then relaxed its atoms and its period. A real interface has many local structures, and this is only one.", "method": "Plane-wave PAW DFT in our DFT code, with waves that fade out about a cutoff of 510 eV and end at 561, the one k-point (¼, ¼, ¼) and 0.01 eV of Gaussian smearing. The meta-GGA r²SCAN and the screened hybrid HSE06 each relaxed all the atoms, at a fixed lattice. The learned potential PET-MAD, which knows no charge, relaxed 86 starts near this site and proposed 32 forms. Rough neutral single points, and then the relaxed states' orbitals, suggested which charges could be stable with the Fermi level between about 0.0 and 4.8 eV on HSE06's scale below. No charge past ±4 was tried, nor past ±2 in a cell that differs from the clean one only by an O atom or an added H. r²SCAN relaxed the likeliest forms, and some that were built by rule, with the charge +3, +2, +1, 0, −1, −2, −3 or −4. In each charge that it held, it also relaxed any new form among the lowest two that another learned potential found from those forms and 32 or more distortions. That search had two rounds, whose starts and forms are counted together, repeats included. The second had more and other distortions, and handed up to twice as many forms to r²SCAN. HSE06 relaxed the lowest of them and further starts, with the charge +3, +2, +1, 0, −1, −2 or −3. Each charge's lowest state was then solved again, in every functional, with a free spin and a search for lower electronic states. A charge counts only if it stays at the defect. Its periodic images are removed by this study's own solution of Komsa and Pasquarello's model, with a Gaussian charge and a fitted dipole between layers of calculated permittivity, lined up at the far atoms. As a check, HSE06 relaxed each state again in a cell of twice the area, without that search. A layer's band edges are calculated apart, in the same functional on a k-mesh, and lined up by the potential at its inner atoms. They are the bulk material's, and lack a thin layer's confinement, though a monolayer's are those of the lone sheet. A crystal's have r²SCAN's shift from spin–orbit coupling, which nothing else has, and a glass's lie in the tails of its bands. No energy has vibrations or temperature.", "known_errors": "Against 10 measured levels of dangling bonds at Si and SiC under SiO₂, HSE06 was 0.58 eV off on average (28% of the gap). That failed our check, as it did no better between like cases than predicting no change. On Si its +1/0 levels were on average 0.31 eV too low (28%), and its 0/−1 levels 0.13 eV too high (12%). On SiC those of a C adatom over a second-layer C, which may not be the measured centre, were 2.01 eV too high (62%). On the hollow site, which was tried afterwards, its +1/0 level was 0.43 eV too low (13%), and its 0/−1 level 0.92 eV too high (28%). Against 46 measured levels of main-group defects in bulk crystals, placed in the middle of such stacks' channels, HSE06 gave a value for 43, and was 0.13 eV off on average (7% of the gap). That missed our marks, but beat predicting no change between like cases. Against 24 measured levels of transition metals placed likewise, HSE06 was 0.18 eV off on average (13% of the gap). That passed our check. Against 9 measured levels in insulators, which are less surely assigned, HSE06 gave a value for 7, and was 0.54 eV off on average (8% of the insulator's calculated gap), mostly too low. That missed our marks, but beat predicting no change between like cases. Against 36 measured valence offsets at insulators, HSE06 was 0.73 eV off on average (36% of their size), mostly too low. That missed our marks, but beat predicting no change between like cases. HSE06's isotropic hyperfine couplings were a median of 22% from 9 measured ones. That missed our marks, but beat predicting no change between like cases. At the nitride's K centre (a dangling bond on Si with three N behind it), HSE06 had the neutral's spin on that Si, as measured, at 6 of 6 sites, and the measured negative U at 2 of 6 sites (with no value at 1). The mean of its two levels was 1.22 eV too low (27% of the gap). This is no independent check. A 4×4 k-mesh moved r²SCAN's formation energies of seven defects by up to 0.03 eV (about 1%) in a stack on Si that is 12 Å wide, and a Si vacancy's by 0.18 eV (about 5%) in one of 11 Å. The search for forms had one round unless the method says two, and it can miss a lower one, above all in a glass. After one round, a harder search put some charge over 0.1 eV lower in r²SCAN in 18 of 70 random defects, by 0.55 eV on average (19% of those formation energies) and up to 1.3. After two, a third round did so in 8 of 50 others, by 0.47 eV on average (23% of those formation energies) and up to 1.0. A state with fewer than two unpaired electrons had our DFT code's light search for lower electronic states, and its standard one lowered none of 180 such states. In 139 defects, VASP's r²SCAN levels on the same structures differed by 0.02 eV on average (0.8% of the first layer's HSE06 gap).", "notes": ["A cell of twice the area moves HSE06's energy of charge +3 by -0.20 eV, so the values aren't converged to better than that.", "In a cell of twice the area, charge −3 didn't stay at the defect or gave no result, so it may be bound only by the small cell.", "In HSE06 the valence band of amorphous Si₃N₄ reaches into the gap of GaN, to 1.00 eV, so a level or a Fermi level under that lies in that band.", "At a level outside the gap of GaN, one of the two charges would in time give its carrier to those bands. It stays at the defect here, since this thin cell's gap is wider or its own atoms hold it."], "conventions": "Edges, levels and orbitals count from each functional's own valence edge of GaN, where that layer comes nearest to the defect. A formation energy has the Fermi level there, and exchanges atoms with N₂ molecules. Atoms keep their numbers in the clean stack. The near atoms' places count from the defect's centre, with z across the layers. Each is at its periodic image nearest that, so a bond may cross the cell's edge. An IAO charge is an atom's charge in our DFT code's intrinsic atomic orbitals. A distortion includes any shift of whole layers against each other, which so small a cell can exaggerate.", "the_site_in_the_clean_stack_in_HSE06": {"atoms": [{"atom": "N23", "bonds_angstrom": ["Ga 1.952", "Ga 1.962", "Ga 1.973", "Ga 2.021"], "bond_angles_degrees": [106.2, 106.5, 107.6, 107.8, 108.8, 119.2], "iao_charge": -0.85}], "distances_between_its_neighbours_angstrom": [3.15, 3.16, 3.18, 3.19, 3.23, 3.43]}, "band_edges_eV": {"HSE06": {"GaN": {"valence": 0.0, "conduction": 3.21}, "amorphous Si₃N₄": {"valence": 1.0, "conduction": 5.45}}, "HISS": {"GaN": {"valence": 0.0, "conduction": 4.06}, "amorphous Si₃N₄": {"valence": 0.94, "conduction": 6.22}}, "TASK": {"GaN": {"valence": 0.0, "conduction": 3.11}, "amorphous Si₃N₄": {"valence": 1.07, "conduction": 5.58}}, "r²SCAN": {"GaN": {"valence": 0.0, "conduction": 2.36}, "amorphous Si₃N₄": {"valence": 1.06, "conduction": 4.61}}, "G₀W₀ from HSE06, in the bulk crystal, on HSE06's scale, with no like correction to the defect's levels": {"known_error": "G₀W₀'s edges aren't shown to be better than the hybrids'. It has no vertex terms or vibrations, its gap of Si is 1.41 eV, or 26% over the 1.12 measured at room temperature, and a start from r²SCAN made seven crystals' gaps 6 to 15% narrower.", "GaN": {"valence": -0.8, "conduction": 3.11}}}, "lowest held charges as the Fermi level rises through the gap of GaN": {"HSE06": ["+3", "+1", "0", "−1"], "HISS": ["+3", "+1", "−1"], "TASK": ["+3", "+1", "0", "−1"]}, "charge_transition_levels": [{"charges": "+3/+2", "eV": {"HSE06": 0.86, "HISS": 1.24, "TASK": 0.43}, "against GaN": {"in the gap": ["HSE06", "HISS", "TASK"]}, "in_HSE06": {"both_charges_can_be_the_lowest": false, "mass_weighted_distortion_angstrom_root_u": 4.3, "from the edges of GaN, eV": {"over_valence": 0.86, "under_conduction": 2.35}, "from the edges of amorphous Si₃N₄, eV": {"over_valence": -0.15, "under_conduction": 4.59}, "at the fixed atoms of charge +3": {"vertical_level_eV": 1.9, "relaxation_energy_eV": 1.04}, "eV in a cell of twice the area": 0.98}}, {"charges": "+3/+1", "eV": {"HSE06": 0.78, "HISS": 1.17, "TASK": 0.3}, "against GaN": {"in the gap": ["HSE06", "HISS", "TASK"]}, "in_HSE06": {"both_charges_can_be_the_lowest": true, "mass_weighted_distortion_angstrom_root_u": 8.1, "from the edges of GaN, eV": {"over_valence": 0.78, "under_conduction": 2.43}, "from the edges of amorphous Si₃N₄, eV": {"over_valence": -0.22, "under_conduction": 4.67}, "eV in a cell of twice the area": 0.87}}, {"charges": "+2/+1", "eV": {"HSE06": 0.71, "HISS": 1.11, "TASK": 0.17}, "against GaN": {"in the gap": ["HSE06", "HISS", "TASK"]}, "in_HSE06": {"both_charges_can_be_the_lowest": false, "mass_weighted_distortion_angstrom_root_u": 3.9, "from the edges of GaN, eV": {"over_valence": 0.71, "under_conduction": 2.5}, "from the edges of amorphous Si₃N₄, eV": {"over_valence": -0.3, "under_conduction": 4.74}, "at the fixed atoms of charge +2": {"vertical_level_eV": 1.71, "relaxation_energy_eV": 1.0}, "eV in a cell of twice the area": 0.77}}, {"charges": "+1/0", "eV": {"HSE06": 2.9, "HISS": 3.38, "TASK": 2.51, "r²SCAN": 2.25}, "against GaN": {"in the gap": ["HSE06", "HISS", "TASK", "r²SCAN"]}, "in_HSE06": {"both_charges_can_be_the_lowest": true, "mass_weighted_distortion_angstrom_root_u": 3.9, "note": "The two charges differ in their bonds, so the distortion and any relaxation energy include that rebonding, which may have a barrier.", "from the edges of GaN, eV": {"over_valence": 2.9, "under_conduction": 0.31}, "from the edges of amorphous Si₃N₄, eV": {"over_valence": 1.89, "under_conduction": 2.55}, "at the fixed atoms of charge +1": {"vertical_level_eV": 3.64, "relaxation_energy_eV": 0.74}, "at the fixed atoms of charge 0": {"vertical_level_eV": 2.03, "relaxation_energy_eV": 0.87}, "eV in a cell of twice the area": 2.93}}, {"charges": "0/−1", "eV": {"HSE06": 2.93, "HISS": 3.38, "TASK": 2.51, "r²SCAN": 2.36}, "against GaN": {"in the gap": ["HSE06", "HISS", "TASK", "r²SCAN"]}, "in_HSE06": {"both_charges_can_be_the_lowest": true, "mass_weighted_distortion_angstrom_root_u": 3.5, "note": "The two charges differ in their bonds, so the distortion and any relaxation energy include that rebonding, which may have a barrier.", "from the edges of GaN, eV": {"over_valence": 2.93, "under_conduction": 0.28}, "from the edges of amorphous Si₃N₄, eV": {"over_valence": 1.92, "under_conduction": 2.52}, "at the fixed atoms of charge 0": {"vertical_level_eV": 3.75, "relaxation_energy_eV": 0.82}, "at the fixed atoms of charge −1": {"vertical_level_eV": 2.11, "relaxation_energy_eV": 0.81}, "eV in a cell of twice the area": 2.92}}, {"charges": "−1/−2", "eV": {"HSE06": 4.12, "HISS": 4.64, "TASK": 3.85, "r²SCAN": 3.45}, "against GaN": {"over the conduction edge": ["HSE06", "HISS", "TASK", "r²SCAN"]}, "in_HSE06": {"both_charges_can_be_the_lowest": true, "mass_weighted_distortion_angstrom_root_u": 2.4, "from the edges of GaN, eV": {"over_valence": 4.12, "under_conduction": -0.91}, "from the edges of amorphous Si₃N₄, eV": {"over_valence": 3.12, "under_conduction": 1.32}, "at the fixed atoms of charge −2": {"vertical_level_eV": 3.46, "relaxation_energy_eV": 0.66}, "eV in a cell of twice the area": 3.98}}, {"charges": "−2/−3", "eV": {"HSE06": 4.14, "HISS": 4.37, "TASK": 3.69, "r²SCAN": 3.54}, "against GaN": {"over the conduction edge": ["HSE06", "HISS", "TASK", "r²SCAN"]}, "in_HSE06": {"both_charges_can_be_the_lowest": true, "note": "The two charges differ in their bonds, so the distortion and any relaxation energy include that rebonding, which may have a barrier.", "from the edges of GaN, eV": {"over_valence": 4.14, "under_conduction": -0.93}, "from the edges of amorphous Si₃N₄, eV": {"over_valence": 3.14, "under_conduction": 1.31}, "at the fixed atoms of charge −3": {"vertical_level_eV": 3.31, "relaxation_energy_eV": 0.83}}}], "U = E(q+1) + E(q−1) − 2E(q), in eV, by q": {"+2": {"HSE06": -0.15, "HISS": -0.12, "TASK": -0.25}, "+1": {"HSE06": 2.19, "HISS": 2.27, "TASK": 2.33}, "0": {"HSE06": 0.03, "HISS": 0.01, "TASK": 0.01, "r²SCAN": 0.12}, "−1": {"HSE06": 1.2, "HISS": 1.26, "TASK": 1.33, "r²SCAN": 1.09}, "−2": {"HSE06": 0.02, "HISS": -0.27, "TASK": -0.16, "r²SCAN": 0.09}}, "charge_states": [{"charge": "+3", "formation_energy_eV": {"HSE06": -0.8, "HISS": -1.61}, "in_HSE06": {"net_spin_moment_mu_B": 0, "atoms": [{"atom": "Ga34", "bonds_angstrom": {"N55": 1.86, "N50": 1.864, "N36": 1.883}, "bond_angles_degrees": [117.8, 118.2, 120.0], "iao_charge": 0.88, "iao_charge_in_the_clean_stack": 0.84}, {"atom": "Ga21", "bonds_angstrom": {"N40": 1.869, "N11": 1.906, "N4": 1.926}, "bond_angles_degrees": [115.6, 119.5, 122.9], "iao_charge": 0.9, "iao_charge_in_the_clean_stack": 0.85}, {"atom": "Ga1", "bonds_angstrom": {"N265": 1.868, "N18": 1.901, "N2": 1.953}, "bond_angles_degrees": [111.2, 116.0, 132.7], "iao_charge": 0.92, "iao_charge_in_the_clean_stack": 0.88}, {"atom": "Ga5", "bonds_angstrom": {"N255": 1.866, "N24": 1.936, "N7": 1.978}, "bond_angles_degrees": [105.9, 106.0, 145.9], "iao_charge": 0.93, "iao_charge_in_the_clean_stack": 0.88}], "distances_across_the_defect_angstrom": {"Ga34–Ga1": 3.9, "Ga21–Ga1": 3.93, "Ga1–Ga5": 3.94, "Ga34–Ga21": 3.97, "Ga21–Ga5": 4.05, "Ga34–Ga5": 4.34}, "largest_move_of_a_host_atom_angstrom": {"within 5 Å": 0.56, "beyond": 0.18}, "localised_orbitals": [{"eV": 1.77, "spin": "both", "filling": 0.0, "share_on_the_near_atoms": 0.84, "largest_shares": {"Ga34": 0.18, "Ga21": 0.12, "Ga1": 0.12, "Ga5": 0.07}}, {"eV": 3.5, "spin": "both", "filling": 0.0, "share_on_the_near_atoms": 0.67, "largest_shares": {"Ga21": 0.15, "Ga1": 0.08, "Ga5": 0.08, "Ga34": 0.07}}, {"eV": 3.55, "spin": "both", "filling": 0.0, "share_on_the_near_atoms": 0.55, "largest_shares": {"Ga5": 0.16, "Ga21": 0.05, "N7": 0.05, "Ga1": 0.05}}], "included_correction_for_periodic_images_eV": 0.97, "near_atoms_angstrom": {"Ga34": [-0.14, 0.78, 2.27], "Ga1": [-1.97, 0.76, -1.17], "Ga21": [-0.09, -2.49, 0.0], "Ga5": [1.96, 0.65, -1.53], "N265": [-1.1, -0.43, -2.33], "N24": [3.1, 0.08, -0.08], "N7": [1.45, 2.52, -1.12], "N55": [1.47, 0.0, 2.78], "N11": [1.65, -2.6, -0.78], "N36": [-0.15, 2.61, 1.83], "N40": [-0.14, -2.6, 1.87], "Ga25": [-0.16, 3.2, -0.04], "N50": [-1.75, 0.0, 2.78], "N18": [-3.31, 0.0, -0.06], "N4": [-1.71, -2.72, -1.01], "N2": [-1.84, 2.69, -0.91], "Si234": [-1.1, -2.15, -2.63], "N255": [2.12, -0.64, -2.86]}}, "change of HSE06's formation energy in a cell of twice the area, eV": -0.2}, {"charge": "+2", "formation_energy_eV": {"HSE06": 0.06, "HISS": -0.37}, "in_HSE06": {"net_spin_moment_mu_B": 1, "atoms": [{"atom": "Ga34", "bonds_angstrom": {"N55": 1.902, "N50": 1.905, "N36": 1.922}, "bond_angles_degrees": [112.7, 113.1, 115.3], "iao_charge": 0.73, "iao_charge_in_the_clean_stack": 0.84}, {"atom": "Ga21", "bonds_angstrom": {"N40": 1.893, "N11": 1.94, "N4": 1.97}, "bond_angles_degrees": [112.5, 115.4, 116.2], "iao_charge": 0.77, "iao_charge_in_the_clean_stack": 0.85}, {"atom": "Ga1", "bonds_angstrom": {"N265": 1.875, "N18": 1.915, "N2": 1.976}, "bond_angles_degrees": [109.5, 115.6, 130.1], "iao_charge": 0.82, "iao_charge_in_the_clean_stack": 0.88}, {"atom": "Ga5", "bonds_angstrom": {"N255": 1.878, "N24": 1.935, "N7": 1.975}, "bond_angles_degrees": [105.2, 106.8, 143.0], "iao_charge": 0.91, "iao_charge_in_the_clean_stack": 0.88}], "distances_across_the_defect_angstrom": {"Ga34–Ga21": 3.45, "Ga34–Ga1": 3.48, "Ga21–Ga1": 3.52, "Ga1–Ga5": 3.76, "Ga21–Ga5": 3.76, "Ga34–Ga5": 4.04}, "largest_move_of_a_host_atom_angstrom": {"within 5 Å": 0.47, "beyond": 0.14}, "hirshfeld_spins": {"Ga34": 0.2, "Ga21": 0.17, "Ga1": 0.12, "N265": 0.07}, "hyperfine_couplings_MHz": [{"atom": "Ga21", "isotope": "Ga-69", "isotropic": 220.2, "principal_values": [186.1, 186.8, 287.8]}, {"atom": "Ga34", "isotope": "Ga-69", "isotropic": 193.4, "principal_values": [151.9, 152.1, 276.3]}, {"atom": "Ga1", "isotope": "Ga-69", "isotropic": 7.1, "principal_values": [-13.0, -12.1, 46.3]}, {"atom": "N265", "isotope": "N-14", "isotropic": 17.1, "principal_values": [13.4, 13.4, 24.5]}], "localised_orbitals": [{"eV": 0.13, "spin": "up", "filling": 1.0, "share_on_the_near_atoms": 0.54, "largest_shares": {"Ga34": 0.12, "Ga21": 0.1, "Ga1": 0.07, "N265": 0.05}}, {"eV": 1.52, "spin": "down", "filling": 0.0, "share_on_the_near_atoms": 0.85, "largest_shares": {"Ga34": 0.18, "Ga21": 0.16, "Ga1": 0.12, "N265": 0.06}}, {"eV": 3.08, "spin": "up", "filling": 0.0, "share_on_the_near_atoms": 0.78, "largest_shares": {"Ga21": 0.26, "Ga1": 0.11, "Ga34": 0.09, "N11": 0.06}}, {"eV": 3.42, "spin": "up", "filling": 0.0, "share_on_the_near_atoms": 0.56, "largest_shares": {"Ga5": 0.24, "N7": 0.07, "N255": 0.05, "N24": 0.04}}], "included_correction_for_periodic_images_eV": 0.44, "near_atoms_angstrom": {"Ga34": [-0.15, 0.66, 2.01], "Ga21": [-0.09, -2.18, 0.05], "Ga1": [-1.83, 0.69, -1.03], "Ga5": [1.9, 0.63, -1.47], "N265": [-1.13, -0.44, -2.36], "N7": [1.46, 2.52, -1.12], "N24": [3.13, 0.08, -0.07], "N55": [1.46, 0.0, 2.78], "N11": [1.63, -2.57, -0.76], "N36": [-0.14, 2.57, 1.83], "Ga25": [-0.15, 3.19, -0.03], "N40": [-0.14, -2.61, 1.89], "N50": [-1.75, -0.01, 2.79], "N18": [-3.31, -0.01, -0.04], "N4": [-1.68, -2.7, -0.99], "N2": [-1.82, 2.66, -0.9], "Si234": [-1.1, -2.15, -2.63], "N255": [2.12, -0.63, -2.84]}}, "change of HSE06's formation energy in a cell of twice the area, eV": -0.08}, {"charge": "+1", "formation_energy_eV": {"HSE06": 0.76, "HISS": 0.74, "r²SCAN": 1.52}, "in_HSE06": {"net_spin_moment_mu_B": 0, "atoms": [{"atom": "Ga34", "bonds_angstrom": {"N50": 1.954, "N55": 1.957, "N36": 1.974}, "bond_angles_degrees": [106.0, 107.8, 109.4], "iao_charge": 0.6, "iao_charge_in_the_clean_stack": 0.84}, {"atom": "Ga21", "bonds_angstrom": {"N40": 1.929, "N11": 2.001, "N4": 2.036}, "bond_angles_degrees": [107.4, 108.9, 110.0], "iao_charge": 0.66, "iao_charge_in_the_clean_stack": 0.85}, {"atom": "Ga1", "bonds_angstrom": {"N265": 1.898, "N18": 1.949, "N2": 2.037}, "bond_angles_degrees": [105.3, 113.1, 123.8], "iao_charge": 0.72, "iao_charge_in_the_clean_stack": 0.88}, {"atom": "Ga5", "bonds_angstrom": {"N255": 1.884, "N24": 1.934, "N7": 1.973}, "bond_angles_degrees": [104.9, 107.2, 141.5], "iao_charge": 0.91, "iao_charge_in_the_clean_stack": 0.88}], "distances_across_the_defect_angstrom": {"Ga34–Ga21": 3.02, "Ga34–Ga1": 3.05, "Ga21–Ga1": 3.11, "Ga21–Ga5": 3.58, "Ga1–Ga5": 3.59, "Ga34–Ga5": 3.84}, "largest_move_of_a_host_atom_angstrom": {"within 5 Å": 0.44, "beyond": 0.13}, "localised_orbitals": [{"eV": 0.09, "spin": "both", "filling": 1.0, "share_on_the_near_atoms": 0.43, "largest_shares": {"Ga34": 0.08, "Ga21": 0.07, "N265": 0.06, "Ga1": 0.05}}, {"eV": 3.38, "spin": "both", "filling": 0.0, "share_on_the_near_atoms": 0.77, "largest_shares": {"Ga21": 0.23, "Ga1": 0.15, "Ga34": 0.08, "N11": 0.05}}, {"eV": 3.66, "spin": "both", "filling": 0.0, "share_on_the_near_atoms": 0.62, "largest_shares": {"Ga5": 0.28, "N7": 0.07, "N24": 0.05, "N255": 0.05}}, {"eV": 4.37, "spin": "both", "filling": 0.0, "share_on_the_near_atoms": 0.51, "largest_shares": {"Ga34": 0.14, "Ga1": 0.07, "Ga21": 0.06, "N55": 0.04}}], "included_correction_for_periodic_images_eV": 0.12, "near_atoms_angstrom": {"Ga34": [-0.17, 0.57, 1.8], "Ga21": [-0.11, -1.93, 0.09], "Ga1": [-1.66, 0.59, -0.86], "Ga5": [1.89, 0.63, -1.44], "N265": [-1.14, -0.45, -2.36], "N11": [1.6, -2.54, -0.75], "N55": [1.44, -0.01, 2.75], "N36": [-0.14, 2.54, 1.81], "N7": [1.47, 2.53, -1.12], "N24": [3.14, 0.08, -0.07], "Ga25": [-0.15, 3.2, -0.02], "N40": [-0.14, -2.62, 1.89], "N50": [-1.75, -0.02, 2.79], "N2": [-1.8, 2.63, -0.89], "N4": [-1.67, -2.68, -0.97], "N18": [-3.31, -0.02, -0.03], "Si234": [-1.09, -2.15, -2.62], "N255": [2.11, -0.62, -2.84]}}, "change of HSE06's formation energy in a cell of twice the area, eV": -0.02}, {"charge": "0", "formation_energy_eV": {"HSE06": 3.66, "HISS": 4.12, "r²SCAN": 3.76}, "in_HSE06": {"net_spin_moment_mu_B": 1, "atoms": [{"atom": "Ga34", "bonds_angstrom": {"N50": 1.973, "N36": 1.976, "N55": 2.015, "Ga1": 2.824}, "bond_angles_degrees": [94.3, 95.8, 103.7, 105.0, 109.0, 145.9], "iao_charge": 0.57, "iao_charge_in_the_clean_stack": 0.84}, {"atom": "Ga21", "bonds_angstrom": {"N40": 1.969, "N11": 2.014, "N4": 2.087}, "bond_angles_degrees": [103.9, 107.8, 110.2], "iao_charge": 0.58, "iao_charge_in_the_clean_stack": 0.85}, {"atom": "Ga1", "bonds_angstrom": {"N265": 1.948, "N18": 1.977, "N2": 2.083, "Ga34": 2.824}, "bond_angles_degrees": [96.1, 96.7, 105.3, 108.6, 119.8, 126.6], "iao_charge": 0.61, "iao_charge_in_the_clean_stack": 0.88}, {"atom": "Ga5", "bonds_angstrom": {"N255": 1.932, "N24": 1.962, "N7": 2.067}, "bond_angles_degrees": [102.6, 103.2, 131.4], "iao_charge": 0.76, "iao_charge_in_the_clean_stack": 0.88}], "distances_across_the_defect_angstrom": {"Ga34–Ga1": 2.82, "Ga34–Ga21": 3.06, "Ga21–Ga1": 3.11, "Ga21–Ga5": 3.14, "Ga1–Ga5": 3.36, "Ga34–Ga5": 3.58}, "new_bonds_angstrom": {"Ga1–Ga34": 2.82}, "largest_move_of_a_host_atom_angstrom": {"within 5 Å": 0.25, "beyond": 0.14}, "hirshfeld_spins": {"Ga21": 0.16, "Ga5": 0.15, "Ga1": 0.14, "Ga34": 0.09}, "hyperfine_couplings_MHz": [{"atom": "Ga21", "isotope": "Ga-69", "isotropic": 1200.7, "principal_values": [1161.0, 1169.8, 1271.2]}, {"atom": "Ga1", "isotope": "Ga-69", "isotropic": 903.6, "principal_values": [868.4, 872.2, 970.3]}, {"atom": "Ga5", "isotope": "Ga-69", "isotropic": 757.3, "principal_values": [720.9, 724.5, 826.5]}, {"atom": "Ga34", "isotope": "Ga-69", "isotropic": 370.1, "principal_values": [343.6, 348.5, 418.1]}], "localised_orbitals": [{"eV": 0.45, "spin": "down", "filling": 1.0, "share_on_the_near_atoms": 0.56, "largest_shares": {"Ga34": 0.1, "N265": 0.09, "Ga1": 0.07, "Ga21": 0.07}}, {"eV": 2.31, "spin": "up", "filling": 1.0, "share_on_the_near_atoms": 0.83, "largest_shares": {"Ga21": 0.16, "Ga5": 0.13, "Ga1": 0.13, "Ga34": 0.1}}, {"eV": 3.53, "spin": "down", "filling": 0.0, "share_on_the_near_atoms": 0.8, "largest_shares": {"Ga21": 0.17, "Ga1": 0.13, "Ga5": 0.13, "Ga34": 0.1}}, {"eV": 3.77, "spin": "up", "filling": 0.0, "share_on_the_near_atoms": 0.69, "largest_shares": {"Ga5": 0.21, "Ga21": 0.13, "N7": 0.07, "Ga1": 0.05}}, {"eV": 3.97, "spin": "down", "filling": 0.0, "share_on_the_near_atoms": 0.51, "largest_shares": {"Ga5": 0.15, "Ga21": 0.08, "N7": 0.05, "Ga1": 0.04}}], "included_correction_for_periodic_images_eV": 0.0, "near_atoms_angstrom": {"Ga34": [-0.24, 0.63, 1.72], "Ga1": [-1.61, 0.63, -0.74], "Ga21": [0.03, -1.9, 0.02], "Ga5": [1.69, 0.43, -1.29], "N265": [-1.17, -0.42, -2.32], "N55": [1.4, 0.01, 2.72], "N7": [1.44, 2.47, -1.09], "N24": [3.17, 0.04, -0.05], "N40": [-0.13, -2.59, 1.85], "N36": [-0.15, 2.6, 1.84], "Ga25": [-0.16, 3.2, -0.02], "N11": [1.72, -2.66, -0.79], "N4": [-1.64, -2.66, -0.96], "N50": [-1.76, -0.01, 2.8], "N18": [-3.34, -0.02, -0.02], "N2": [-1.82, 2.7, -0.9], "Si234": [-1.08, -2.13, -2.6], "N255": [2.12, -0.67, -2.82]}}, "change of HSE06's formation energy in a cell of twice the area, eV": 0.01, "higher_forms_without_the_electronic_search": {"r²SCAN": [{"eV_higher": 0.12, "net_spin_moment_mu_B": 1}, {"eV_higher": 1.03, "net_spin_moment_mu_B": 1, "new_bonds_angstrom": {"Ga21–Ga34": 2.77}}]}}, {"charge": "−1", "formation_energy_eV": {"HSE06": 6.59, "HISS": 7.51, "r²SCAN": 6.13}, "in_HSE06": {"net_spin_moment_mu_B": 0, "atoms": [{"atom": "Ga34", "bonds_angstrom": {"N36": 1.979, "N50": 1.99, "N55": 2.083, "Ga1": 2.656}, "bond_angles_degrees": [98.0, 98.5, 101.2, 101.8, 109.9, 145.1], "iao_charge": 0.53, "iao_charge_in_the_clean_stack": 0.84}, {"atom": "Ga21", "bonds_angstrom": {"N40": 2.025, "N11": 2.046, "N4": 2.172, "Ga5": 2.7}, "bond_angles_degrees": [77.1, 97.2, 107.0, 109.6, 122.9, 136.3], "iao_charge": 0.51, "iao_charge_in_the_clean_stack": 0.85}, {"atom": "Ga1", "bonds_angstrom": {"N265": 1.989, "N18": 1.995, "N2": 2.115, "Ga34": 2.656}, "bond_angles_degrees": [98.5, 98.5, 105.3, 105.4, 116.7, 129.2], "iao_charge": 0.55, "iao_charge_in_the_clean_stack": 0.88}, {"atom": "Ga5", "bonds_angstrom": {"N255": 1.98, "N24": 1.996, "N7": 2.238, "Ga21": 2.7}, "bond_angles_degrees": [96.8, 97.4, 98.1, 100.7, 121.4, 134.2], "iao_charge": 0.61, "iao_charge_in_the_clean_stack": 0.88}], "distances_across_the_defect_angstrom": {"Ga34–Ga1": 2.66, "Ga21–Ga5": 2.7, "Ga34–Ga21": 3.09, "Ga21–Ga1": 3.1, "Ga1–Ga5": 3.24, "Ga34–Ga5": 3.43}, "new_bonds_angstrom": {"Ga1–Ga34": 2.66, "Ga5–Ga21": 2.7}, "largest_move_of_a_host_atom_angstrom": {"within 5 Å": 0.35, "beyond": 0.14}, "localised_orbitals": [{"eV": 2.39, "spin": "both", "filling": 1.0, "share_on_the_near_atoms": 0.83, "largest_shares": {"Ga21": 0.14, "Ga5": 0.14, "Ga1": 0.13, "Ga34": 0.11}}, {"eV": 4.57, "spin": "both", "filling": 0.0, "share_on_the_near_atoms": 0.55, "largest_shares": {"Ga5": 0.15, "Ga21": 0.1, "N7": 0.06, "Ga1": 0.04}}], "included_correction_for_periodic_images_eV": 0.1, "near_atoms_angstrom": {"Ga34": [-0.32, 0.69, 1.67], "Ga21": [0.17, -1.82, -0.06], "Ga1": [-1.61, 0.65, -0.66], "Ga5": [1.56, 0.21, -1.16], "N265": [-1.21, -0.41, -2.3], "N7": [1.41, 2.44, -1.06], "N55": [1.36, 0.03, 2.7], "N40": [-0.12, -2.56, 1.81], "N24": [3.2, 0.01, -0.04], "Ga25": [-0.17, 3.2, -0.03], "N36": [-0.16, 2.65, 1.86], "N4": [-1.63, -2.65, -0.96], "N50": [-1.8, 0.01, 2.82], "N18": [-3.37, -0.02, -0.02], "N11": [1.82, -2.76, -0.83], "N2": [-1.85, 2.74, -0.91], "Si234": [-1.08, -2.11, -2.58], "N255": [2.13, -0.72, -2.82]}}, "change of HSE06's formation energy in a cell of twice the area, eV": 0.0, "higher_forms_without_the_electronic_search": {"r²SCAN": [{"eV_higher": 0.37, "net_spin_moment_mu_B": 0, "new_bonds_angstrom": {"Ga1–Ga5": 2.63, "Ga21–Ga34": 2.76}, "broken_bonds_angstrom": {"Ga1–N18": 2.37}}]}}, {"charge": "−2", "formation_energy_eV": {"HSE06": 10.71, "HISS": 12.15, "r²SCAN": 9.58}, "in_HSE06": {"net_spin_moment_mu_B": 1, "atoms": [{"atom": "Ga34", "bonds_angstrom": {"N36": 2.01, "N50": 2.014, "N55": 2.1, "Ga1": 2.579}, "bond_angles_degrees": [98.3, 99.3, 100.8, 101.1, 108.1, 146.0], "iao_charge": 0.52, "iao_charge_in_the_clean_stack": 0.84}, {"atom": "Ga21", "bonds_angstrom": {"N40": 2.06, "N11": 2.108, "N4": 2.241, "Ga5": 2.773}, "bond_angles_degrees": [75.8, 99.1, 105.7, 106.2, 120.2, 139.0], "iao_charge": 0.41, "iao_charge_in_the_clean_stack": 0.85}, {"atom": "Ga1", "bonds_angstrom": {"N265": 1.983, "N18": 2.053, "N2": 2.158, "Ga34": 2.579}, "bond_angles_degrees": [98.0, 100.1, 101.2, 102.6, 116.8, 132.8], "iao_charge": 0.51, "iao_charge_in_the_clean_stack": 0.88}, {"atom": "Ga5", "bonds_angstrom": {"N255": 2.031, "N24": 2.065, "N7": 2.333, "Ga21": 2.773}, "bond_angles_degrees": [94.6, 95.4, 97.1, 98.9, 122.0, 136.1], "iao_charge": 0.47, "iao_charge_in_the_clean_stack": 0.88}], "distances_across_the_defect_angstrom": {"Ga34–Ga1": 2.58, "Ga21–Ga5": 2.77, "Ga34–Ga21": 2.95, "Ga21–Ga1": 3.0, "Ga1–Ga5": 3.07, "Ga34–Ga5": 3.36}, "new_bonds_angstrom": {"Ga1–Ga34": 2.58, "Ga5–Ga21": 2.77}, "largest_move_of_a_host_atom_angstrom": {"within 5 Å": 0.4, "beyond": 0.13}, "hirshfeld_spins": {"Ga5": 0.23, "Ga21": 0.13, "Ga1": 0.08, "N7": 0.08}, "hyperfine_couplings_MHz": [{"atom": "Ga5", "isotope": "Ga-69", "isotropic": 2900.6, "principal_values": [2857.3, 2870.3, 2974.3]}, {"atom": "Ga21", "isotope": "Ga-69", "isotropic": 1546.5, "principal_values": [1517.3, 1529.7, 1592.3]}, {"atom": "Ga1", "isotope": "Ga-69", "isotropic": 158.0, "principal_values": [140.2, 147.8, 185.8]}, {"atom": "N7", "isotope": "N-14", "isotropic": 65.3, "principal_values": [61.9, 62.0, 72.0]}], "localised_orbitals": [{"eV": 2.94, "spin": "up", "filling": 1.0, "share_on_the_near_atoms": 0.83, "largest_shares": {"Ga5": 0.16, "Ga21": 0.13, "Ga1": 0.12, "Ga34": 0.11}}, {"eV": 3.09, "spin": "down", "filling": 1.0, "share_on_the_near_atoms": 0.83, "largest_shares": {"Ga21": 0.16, "Ga5": 0.14, "Ga1": 0.12, "Ga34": 0.1}}, {"eV": 3.72, "spin": "up", "filling": 1.0, "share_on_the_near_atoms": 0.79, "largest_shares": {"Ga5": 0.2, "Ga21": 0.16, "N7": 0.08, "Ga1": 0.08}}, {"eV": 4.85, "spin": "down", "filling": 0.0, "share_on_the_near_atoms": 0.64, "largest_shares": {"Ga5": 0.18, "Ga21": 0.11, "N7": 0.06, "Ga1": 0.06}}], "included_correction_for_periodic_images_eV": 0.42, "near_atoms_angstrom": {"Ga1": [-1.52, 0.64, -0.66], "Ga34": [-0.32, 0.64, 1.63], "Ga21": [0.1, -1.8, 0.02], "Ga5": [1.48, 0.27, -1.19], "N265": [-1.27, -0.43, -2.31], "N55": [1.37, 0.02, 2.7], "N7": [1.47, 2.6, -1.06], "N24": [3.19, 0.02, -0.05], "Ga25": [-0.15, 3.19, -0.03], "N36": [-0.15, 2.62, 1.86], "N40": [-0.13, -2.64, 1.89], "N4": [-1.68, -2.71, -0.99], "N18": [-3.35, -0.02, -0.02], "N50": [-1.79, -0.02, 2.83], "N11": [1.79, -2.74, -0.83], "N2": [-1.84, 2.76, -0.91], "Si234": [-1.11, -2.12, -2.57], "N255": [2.14, -0.71, -2.85]}}, "change of HSE06's formation energy in a cell of twice the area, eV": -0.14, "higher_forms_without_the_electronic_search": {"HSE06": [{"eV_higher": 0.18, "net_spin_moment_mu_B": 1, "new_bonds_angstrom": {"Ga1–Ga5": 2.42, "Ga1–Ga21": 2.55, "Ga1–Ga34": 2.57}, "broken_bonds_angstrom": {"Ga1–N2": 2.81, "Ga1–N18": 2.77}}], "r²SCAN": [{"eV_higher": 0.17, "net_spin_moment_mu_B": 1, "new_bonds_angstrom": {"Ga1–Ga5": 2.41, "Ga1–Ga21": 2.53, "Ga1–Ga34": 2.56}, "broken_bonds_angstrom": {"Ga1–N2": 2.79, "Ga1–N18": 2.76}}]}}, {"charge": "−3", "formation_energy_eV": {"HSE06": 14.85, "HISS": 16.52, "r²SCAN": 13.12}, "in_HSE06": {"net_spin_moment_mu_B": 0, "atoms": [{"atom": "Ga34", "bonds_angstrom": {"N36": 1.993, "N50": 1.998, "N55": 2.081, "Ga1": 2.432}, "bond_angles_degrees": [101.8, 102.7, 107.4, 110.9, 112.5, 120.9], "iao_charge": 0.56, "iao_charge_in_the_clean_stack": 0.84}, {"atom": "Ga21", "bonds_angstrom": {"N40": 1.996, "N11": 2.098, "N4": 2.13, "Ga1": 2.396}, "bond_angles_degrees": [91.6, 108.3, 109.0, 110.2, 112.0, 124.1], "iao_charge": 0.51, "iao_charge_in_the_clean_stack": 0.85}, {"atom": "Ga1", "bonds_angstrom": {"N265": 1.968, "Ga5": 2.354, "Ga21": 2.396, "Ga34": 2.432}, "bond_angles_degrees": [83.2, 88.5, 89.5, 97.6, 97.8, 162.8], "iao_charge": -0.04, "iao_charge_in_the_clean_stack": 0.88}, {"atom": "Ga5", "bonds_angstrom": {"N255": 2.001, "N24": 2.046, "N7": 2.217, "Ga1": 2.354}, "bond_angles_degrees": [94.3, 98.0, 98.4, 115.2, 121.1, 131.2], "iao_charge": 0.54, "iao_charge_in_the_clean_stack": 0.88}, {"atom": "N2", "bonds_angstrom": {"Si200": 1.72, "Ga19": 1.864, "Ga25": 1.884}, "bond_angles_degrees": [113.3, 120.3, 123.9], "iao_charge": -0.99, "iao_charge_in_the_clean_stack": -0.88}, {"atom": "N18", "bonds_angstrom": {"Ga13": 1.868, "Ga33": 1.879, "Ga17": 1.88}, "bond_angles_degrees": [110.1, 115.7, 117.7], "iao_charge": -0.9, "iao_charge_in_the_clean_stack": -0.85}], "distances_across_the_defect_angstrom": {"Ga1–Ga5": 2.35, "Ga21–Ga1": 2.4, "Ga34–Ga1": 2.43, "Ga34–Ga21": 3.21, "Ga21–Ga5": 3.31, "Ga34–Ga5": 3.6}, "new_bonds_angstrom": {"Ga1–Ga5": 2.35, "Ga1–Ga21": 2.4, "Ga1–Ga34": 2.43}, "broken_bonds_angstrom": {"Ga1–N2": 3.16, "Ga1–N18": 2.91}, "largest_move_of_a_host_atom_angstrom": {"within 5 Å": 1.13, "beyond": 0.36}, "localised_orbitals": [{"eV": 3.27, "spin": "both", "filling": 1.0, "share_on_the_near_atoms": 0.82, "largest_shares": {"Ga5": 0.21, "Ga1": 0.2, "Ga21": 0.08, "N7": 0.08}}, {"eV": 3.57, "spin": "both", "filling": 1.0, "share_on_the_near_atoms": 0.81, "largest_shares": {"Ga1": 0.2, "Ga21": 0.16, "Ga34": 0.12, "N11": 0.06}}], "included_correction_for_periodic_images_eV": 0.99, "near_atoms_angstrom": {"Ga1": [-0.63, 0.19, -0.64], "Ga34": [-0.31, 0.68, 1.72], "Ga21": [-0.07, -2.04, 0.04], "Ga5": [1.6, 0.47, -1.33], "N265": [-1.34, -0.53, -2.33], "N55": [1.39, 0.02, 2.73], "Ga25": [-0.14, 3.13, -0.06], "N24": [3.16, 0.06, -0.07], "N36": [-0.15, 2.66, 1.9], "N7": [1.57, 2.68, -1.08], "N11": [1.73, -2.69, -0.82], "N40": [-0.13, -2.69, 1.93], "N50": [-1.79, -0.02, 2.86], "N18": [-3.44, -0.11, 0.05], "N4": [-1.72, -2.85, -1.02], "Si234": [-1.15, -2.19, -2.58], "N255": [2.17, -0.67, -2.87], "N2": [-1.82, 3.1, -0.91], "Ga17": [-3.24, -1.97, -0.11], "Ga33": [-3.34, 0.57, 1.8], "Ga19": [-3.39, 3.21, 0.1], "Si200": [-2.06, 3.44, -2.58], "Ga13": [-4.85, 0.48, -1.03]}}}], "to_add_to_HSE06's_formation_energies_eV": {"with N from GaN that is in equilibrium with the element Ga": -1.12}, "charges_tried_and_not_held": {"r²SCAN": {"+2": "the charge or a change of bonds went elsewhere in the stack", "−4": "an electron lay in the stack's own empty states, wholly or in part"}}, "agreement_of_the_functionals": {"formation_energies_of_one_sign": "6 of 7"}, "run_times": ["r²SCAN relaxation in our DFT code (298 atoms): 88 s on 16 vCPUs (AMD EPYC).", "search of the defect's forms with the learned potential PET-MAD, 2 runs (297 atoms): 362 to 472 s each on 16 vCPUs (AMD EPYC, Intel Xeon).", "r²SCAN single point with a search for lower states in our DFT code (298 atoms): 146 s on 16 vCPUs (AMD EPYC).", "r²SCAN rough single points on the proposed forms in our DFT code, 8 runs (297 atoms): 155 to 388 s each on 16 vCPUs (AMD EPYC 9755, Intel Xeon 6975P-C, Intel Xeon Platinum 8175M).", "r²SCAN relaxation in our DFT code, 39 runs (297 to 298 atoms): 12 to 32 s each on one H100.", "relaxations with a learned potential, and not DFT, 10 runs (297 atoms): 8 to 16 s each on one shared H100.", "r²SCAN single point with a search for lower states in our DFT code, 5 runs (297 atoms): 13 to 17 s each on one H100.", "HSE06 relaxation in our DFT code (298 atoms): 22 s on one H200.", "HSE06 single point with a search for lower states in our DFT code (298 atoms): 43 s on one H200.", "HSE06 relaxation in our DFT code, 15 runs (297 to 595 atoms): 18 to 106 s each on one H100.", "HSE06 single point with a search for lower states in our DFT code, 15 runs (297 atoms): 41 to 88 s each on one H100.", "HISS single point with a search for lower states in our DFT code, 7 runs (297 atoms): 55 to 67 s each on one H100.", "HISS single point with a search for lower states in our DFT code (298 atoms): 59 s on one H200.", "TASK single point with a search for lower states in our DFT code, 7 runs (297 atoms): 13 to 20 s each on one H100.", "TASK single point with a search for lower states in our DFT code (298 atoms): 153 s on 16 vCPUs (AMD EPYC).", "HSE06 relaxation in our DFT code (596 atoms): 509 s on 60 vCPUs (AMD EPYC)."]}